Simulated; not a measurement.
{"formula": "Na2WS4", "space_group": "I-42m", "property": "refractive index and optical absorption", "method": {"name": "r²SCAN+rVV10 by independent particles, moved to HSE06's gap, without excitons, local fields, phonons or spin–orbit coupling", "program": "dft", "known_error": "In our tests on 54 crystals with direct gaps over 1.2 eV, it missed the refractive index measured below the gap by 3% on average, while Abbe numbers were about a quarter too high, and absorption near the edge was often only half the measured."}, "notes": ["If p, d or f levels of W form a band edge, spin–orbit coupling mixes them, which can brighten a weak or forbidden transition, though not one that parity forbids, and can shrink the spread between polarisations.", "The onsets share the error of HSE06's gap. In our tests on 150 semiconductors to which it gave 1 to 4 eV, HSE06 missed the measured gap by 0.3 eV on average, and was up to about 1 eV too narrow in ionic ones.", "Coordinates of k are in the reciprocal axes of the conventional cell.", "The remaining notes are on the crystal's structure and ground state.", "The gap in r²SCAN+rVV10 is typically 20 to 30% too narrow, by our tests."], "caution": "Some of these results are doubtful; see the notes after them.", "values": {"refractive_index_at_long_wavelengths": 2.33, "electronic_permittivity": 5.44, "refractive_index_at_589_nm": 2.7, "refractive_index_at_589_nm_by_polarisation": {"across c": 2.68, "along c": 2.73}, "birefringence_at_long_wavelengths": 0.003, "birefringence_at_589_nm": 0.045, "abbe_number": null, "onset_of_direct_absorption_at_1_per_μm_eV": 2.16, "onset_above_band_gap_eV": 0.11, "onset_of_direct_absorption_at_10_per_μm_eV": 2.6, "direct_absorption_at_589_nm_per_μm": 0.63, "efficiency_of_an_ideal_solar_cell_0.5_μm_thick_by_direct_absorption_percent": 19.1}, "structure": {"cell": {"a": 6.972, "c": 7.337}, "sites": [["Na", "4c", 0, 0.5, 0], ["W", "2a", 0, 0, 0], ["S", "8i", 0.1818, 0.1818, 0.1737]], "relaxed_in": "r²SCAN+rVV10", "starting_structure": "a calculated one from the Alexandria database"}, "ground_state": {"method": "r²SCAN+rVV10", "program": "dft", "energy_above_hull_meV_per_atom": 37, "magnetic_order": "none"}, "notes_on_the_results": {"notes": ["Every transition is moved up by 0.56 eV, which makes the least direct gap 2.05 eV, as in HSE06. That is also its band gap.", "The transition across r²SCAN+rVV10's least direct gap, at the zone-boundary point k = (0, 0, 1), is weak: its Kane energy 2|p|²/m is 0.45 eV, as a mean over polarisations (0.67 across c and 0.00 along c). That is summed over the 2 transitions within about 0.03 eV of the lowest. The first transition at that point whose mean Kane energy is 1 eV or more lies 0.15 eV higher.", "Some polarisation reaches 1 per μm at 2.11 eV, and at 2.19 eV all of them do, a spread of 0.08 eV. By axis, it is first reached at 2.11 eV across c and 2.19 eV along c.", "Up to 9 eV, the mean ε₂, smoothed by 0.1 eV, has 5 peaks, of which the lowest in energy and the most prominent are 5.2 at 3.4 eV, 6.8 at 4.6 eV, 6.4 at 5.7 eV and 4.2 at 6.5 eV.", "Light of 589 nm lies above the direct gap, so the index there is the real part of a complex one, which we haven't tested and which can change fast with the wavelength. The mean index rises by 0.3035 from 656 to 486 nm, for an Abbe number of 5.6, which doesn't count, since the crystal absorbs at or near those wavelengths.", "Sunlight (AM1.5G) offers 13.4 mA/cm² above the band gap of 2.05 eV, of which a film 500 nm thick on a mirror, with no reflection at its front, absorbs 11.8. With only the radiative loss of a perfect absorber with that gap, a film's efficiency would be 19.1%.", "The remaining notes are on the crystal's structure and ground state.", "The crystal's strongest bonds, judged by their lengths, formed layers before its relaxation, and now form a three-dimensional network.", "Another structure of this formula, one from our own calculations in space group P-42_1c, lies 20 meV per atom below the crystal."]}, "run_times": {"this_property": ["HSE06 single point with band energies (7 atoms, 5×5×5 k-mesh, bands at 3 k-points): 36 s on 16 vCPUs (Intel Xeon).", "r²SCAN+rVV10 single point with independent-particle optics (7 atoms, 5×5×5 k-mesh, 66 bands, k·p interpolation between the k-points): 50 s on 4 vCPUs (Intel Xeon).", "r²SCAN+rVV10 single point with independent-particle optics (7 atoms, 5×5×5 k-mesh, 1 k-point for the optics, 17 empty bands): 30 s on 4 vCPUs (Intel Xeon).", "Together these used 15 vCPU-minutes."]}}